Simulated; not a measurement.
{"formula": "Ti2CrAl", "space_group": "P4/mmm", "property": "magnetic ordering temperature, exchange couplings and magnons", "method": {"name": "r²SCAN linear response, with a classical Monte Carlo", "program": "The DFT code and UppASD 6.0.2"}, "notes": ["The spins are turned slightly, with all the electrons free to relax, and the energy is mapped on E = −Σ J e·e over pairs of unit vectors, so a positive J favours parallel spins.", "The Curie–Weiss temperature is much rougher than an ordering temperature, and can have the wrong sign where couplings compete.", "A coupling's neighbours are the number of such pairs that an atom of its first site has, on average.", "The remaining notes are on the crystal's structure and ground state.", "r²SCAN puts the magnetic metals Cr, Fe and Co too low in energy beside many of their compounds, so one that has been made can seem unstable, most of all where that element is among its competing phases.", "r²SCAN can give a metal moments that are too large, or that the real one lacks, and can choose the wrong order."], "caution": "Some of these results are doubtful; see the notes after them.", "values": {"neel_temperature_K": 459, "mean_field_temperature_K": 584, "curie_weiss_temperature_K": 434, "model_keeps_the_order": true, "magnon_bandwidth_meV": 379, "fastest_magnon_speed_km_per_s": 46, "mean_spins_by_hirshfeld_partitioning_μB": {"Cr": 1.05}, "chief_couplings": [{"pair": "Cr–Cr", "distance_Å": 3.14, "neighbours": 4, "spins": "parallel", "J_meV": 21.6}, {"pair": "Cr–Cr", "distance_Å": 4.44, "neighbours": 4, "spins": "parallel", "J_meV": 10.2}, {"pair": "Cr–Cr", "distance_Å": 6.13, "neighbours": 2, "spins": "opposed", "J_meV": -1.8}, {"pair": "Cr–Cr", "distance_Å": 6.28, "neighbours": 4, "spins": "parallel", "J_meV": -0.9}, {"pair": "Cr–Cr", "distance_Å": 6.89, "neighbours": 8, "spins": "opposed", "J_meV": -0.8}]}, "structure": {"cell": {"a": 3.14, "c": 6.129}, "sites": [["Ti", "2g", 0, 0, 0.2259], ["Cr", "1c", 0.5, 0.5, 0], ["Al", "1d", 0.5, 0.5, 0.5]], "relaxed_in": "r²SCAN", "starting_structure": "a calculated one from the Alexandria database"}, "ground_state": {"method": "r²SCAN", "program": "dft", "energy_above_hull_meV_per_atom": 54, "magnetic_order": "antiferromagnetic"}, "notes_on_the_results": {"notes": ["In this calculation it is a metal. The moment on Ti (0.44 μB) counts as induced, and not as a spin. Induced moments are by Hirshfeld's partitioning. The spins of Cr are given the atoms' own moments, by Hirshfeld's partitioning, since the DFT code's figure for the moment that turns with each is much smaller, or of the other sign. The magnons depend on that choice, and are rough.", "All of one atom's couplings add up to: Cr +151 meV. In such a sum each counts as positive where it favours this order. The model fades them out between 12 and 24 Å, and each sum is of the faded ones, though the chief couplings are given whole. In the model, parallel spins lie 19 meV per spin above this order, with the structure held.", "In the model this order is stable against every small turn, so no spiral, canting or other order lies lower.", "Moments this small change their size as they turn, which the model leaves out, so the temperatures may be wrong by a factor of two or more.", "The magnons are from linear spin-wave theory without anisotropy. The higher magnons would be broadened by the electrons' spin flips. The model holds these small moments at a fixed size, so its magnons may be far off.", "The response is on a k-mesh of 784 points, with a smearing of 0.1 eV.", "A metal's distant couplings converge slowly. In our test on 142 metals of up to 16 atoms, by the force theorem, a k-mesh 1.5 times as fine, with the couplings faded out by 36 Å, changed the mean-field temperature by a median 1%. It changed those stiffnesses and magnon speeds that we would give as values by a median 3%, and one in ten by over 14%, and it reversed the order's stability against small turns in 9 of the metals.", "The remaining notes are on the crystal's structure and ground state.", "Another structure of this formula, one from the Materials Project in space group F-43m, lies 38 meV per atom below the crystal."]}, "run_times": {"this_property": ["r²SCAN single point (8 atoms, 144 k-points, spin-polarised, light settings): 7 s on 4 vCPUs (AMD EPYC).", "r²SCAN single point with exchange couplings (8 atoms, 784 k-points, spin-polarised): 15 min on 8 vCPUs (Intel Xeon).", "UppASD, classical Heisenberg Monte Carlo temperature scan with the model's ground state and spin waves (2 spins and 950 couplings per cell, supercells of some thousands of spins): 6.5 min on 2 vCPUs (Intel Xeon).", "Together these used 2.2 vCPU-hours."]}}